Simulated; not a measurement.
{"fragment": "CH3N(CH2)CH2CH(CH3)O", "formula": "C5H11NO", "face": "δ-Ni₂Si(100)", "about": "Part of a network of reactions for the thermal atomic layer deposition of Ni2Si on itself. The slab was cut from the crystal at rev-vdW-DF2's lattice (a = 5.016, b = 3.715, c = 7.040 Å), and is 6.9 Å thick, with its lowest 44% of atoms held and Ni outermost. In rev-vdW-DF2 it had the lowest surface energy, by only 1 to 3%, of 57 endings of 9 low-index faces that aren't polar, each in its smallest cell, at chemical potentials midway between those of the film's equilibria with its two neighbouring solids. In rev-vdW-DF2's tests of this slab with Cl, CO and an adatom, a finer k-mesh than the energies' moved an energy of adsorption by up to 0.007 eV (0.5%), a wider cell (where the site was the same) by 0.009 eV (0.7%), and more held layers by 0.07 eV (5.0%), where the percentages are of those energies' mean size. The film is taken to be this form of the crystal, though it may grow in another, or be amorphous.", "method": "Plane-wave PAW DFT. rev-vdW-DF2 made the structures and vibrations, from starts that learned potentials proposed, and r²SCAN+rVV10, optB88-vdW and RPBE are single points on those structures. optB88-vdW is close kin to rev-vdW-DF2, so their agreement shows little, and RPBE has no dispersion, so it binds large fragments too weakly. A star marks what is adsorbed. Each fragment is alone in its cell on a clean face, where a film that grows is crowded and rough. Energies are electronic, with no zero-point energy unless they say so. The slab is Ni48Si24, with its lowest 32 atoms held, in a cell of 1.05 nm² by 25 Å, with a dipole correction. Its k-mesh is 2×2 shifted for structures and 3×3 for energies, which are extrapolated from a Gaussian smearing of 0.2 eV. Each energy had a search for lower electronic states. rev-vdW-DF2's also tested for a magnet, and the other methods have spin only where it found one. Free molecules and solids were relaxed in rev-vdW-DF2 too, in cells and meshes of their own, and each method has one cutoff for them and the slab. Atoms count as bonded within 1.22 times the sum of their covalent radii plus 0.1 Å, and hollows of different stacking aren't told apart. Wavenumbers are with the slab held still, so by the reduced mass the stretch of a bond to one of its atoms is too low, by up to about half where that atom is much the lighter.", "search": "The learned potential PET-MAD relaxed 112 starts, which were made by docking it at random sites. It then tried 96 changes to the lowest. Another learned potential relaxed 144 more starts. DFT relaxed 5 of the proposed structures.", "known_errors": ["Against 9 binding energies of H, O and small molecules on Ru, Rh and Ir, derived from measurements, the mean absolute error was 0.33 eV (29% of the mean size) in rev-vdW-DF2, 0.49 (43%) in r²SCAN+rVV10, 0.33 (29%) in optB88-vdW and 0.29 (25%) in RPBE. In rev-vdW-DF2, all of them were too strong. RPBE's error is mostly that of NH₃ and two alkanes, which it binds too weakly or not at all. In rev-vdW-DF2, 7 differences between them of over 0.2 eV (0.61 on average) were 25% off, and 100% had the right sign. So rev-vdW-DF2 missed our pass mark (0.2 eV and 25%, with differences under 50% off and 85% right in sign). Trends between faces are barely tested. No measured case had a halogen, a precursor or a large ligand, or was on Mo or a compound.", "A random 75 early fragments were searched again, about three times as hard and from another seed. In rev-vdW-DF2 that found a state over 0.1 eV lower (3% of a mean formation energy) in 6 of them, by at most 0.8 eV. The larger ones among them had had about 50 to 65 starts on PET-MAD, where later ones have 112."], "first_starts_that_became_something_else_on_PET-MAD": {"CH3N(CH2)CH2C(CH3)O* + H*": 6, "cyclo[CH(CH3)CH2N(CH3)CH2O]*": 4, "CH3N(CH3)CH2C(CH3)O*": 1}, "formation_energy_eV": {"reaction": "5 CH4(g) + NH3(g) + H2O(g) → CH3N(CH2)CH2CH(CH3)O* + 7 H2(g)", "rev-vdW-DF2": 3.29, "r²SCAN+rVV10": 3.61, "optB88-vdW": 3.18, "RPBE": 5.95, "range": "2.77 eV, 69% of their mean size (0.43 eV without RPBE)", "signs": "agree"}, "in_rev-vdW-DF2": {"bonded": "C to 1 Ni; N to 1 Ni; O to 1 Ni and 1 Si", "bonds_to_the_slab_Å": {"C1–Ni(s)": [1.94], "N4–Ni(s)": [1.99], "O18–Si(s)": [1.73], "O18–Ni(s)": [2.15]}, "own_bonds_Å": {"C1–N4": 1.42, "N4–C5": 1.48, "N4–C9": 1.48, "C9–C12": 1.56, "C12–C14": 1.52, "C12–O18": 1.44}, "bader_charge_e": -0.7, "bader_charges_e": {"C1": 0.21, "N4": -1.0, "C5": 0.3, "C9": 0.3, "C12": 0.48, "C14": 0.03, "O18": -1.29}, "work_function_eV": {"clean": 4.95, "with_it": 3.64}, "d_band_centre_of_the_bonded_atoms_when_clean_eV": -1.48, "largest_move_of_a_slab_atom_Å": 0.22, "wavenumbers_cm-1": "63 76 95 131 198 207 234 254 260 275 359 385 411 434 481 567 623 688 788 848 894 916 937 985 1030 1047 1092 1102 1124 1192 1243 1281 1319 1330 1348 1362 1389 1412 1424 1431 1437 1441 1450 2856 2897 2910 2937 2959 3000 3010 3013 3015 3053 3108", "poses_and_their_eV_above_it_on_the_structures_mesh": [["C to 1 Ni; N to 1 Ni; O to 1 Ni and 1 Si", 0.0], ["C to 1 Ni; N to 1 Ni; O to 1 Ni and 1 Si", 0.09], ["C to 1 Ni; H to 1 Ni; O to 1 Ni and 1 Si", 0.13], ["C to 1 Ni; N to 1 Ni; O to 1 Ni and 1 Si", 0.28]], "structure_Å": "C1 0.00 0.00 1.95; H2 0.94 -0.49 2.22; H3 -0.12 1.02 2.32; N4 -1.16 -0.81 2.03; C5 -2.37 -0.18 2.60; H6 -3.26 -0.70 2.23; H7 -2.41 0.87 2.29; H8 -2.33 -0.25 3.70; C9 -0.97 -2.22 2.41; H10 -0.93 -2.28 3.52; H11 0.00 -2.52 2.01; C12 -2.07 -3.21 1.91; H13 -1.54 -4.09 1.50; C14 -3.03 -3.67 2.99; H15 -2.47 -4.19 3.79; H16 -3.58 -2.82 3.43; H17 -3.75 -4.37 2.56; O18 -2.85 -2.63 0.85; Ni(s) -0.67 -0.35 0.15; Si(s) -2.22 -2.00 -0.64; Ni(s) -3.90 -3.79 -0.64"}, "run_times": ["a search for a fragment's poses with the learned potential PET-MAD (90 atoms): 544 s on 16 vCPUs (Intel Xeon).", "relaxations with a learned potential, and not DFT (90 atoms): 30 s on one shared H100.", "rev-vdW-DF2 relaxation of a slab, 6 runs (72 to 90 atoms): 23 to 114 s each on 16 vCPUs (AMD EPYC, Intel Xeon).", "rev-vdW-DF2 single point on a slab, with a search for lower electronic states, 3 runs (72 to 90 atoms): 17 to 263 s each on 16 vCPUs (AMD EPYC).", "r²SCAN+rVV10 single point on a slab, with a search for lower electronic states, 2 runs (72 to 90 atoms): 100 to 244 s each on 16 vCPUs (AMD EPYC, Intel Xeon).", "optB88-vdW single point on a slab, with a search for lower electronic states, 2 runs (72 to 90 atoms): 37 to 70 s each on 16 vCPUs (AMD EPYC, Intel Xeon).", "RPBE single point on a slab, with a search for lower electronic states, 2 runs (72 to 90 atoms): 30 to 57 s each on 16 vCPUs (AMD EPYC, Intel Xeon).", "rev-vdW-DF2 force constants of an adsorbate by finite differences in the DFT code, 3 runs (90 atoms): 521 to 717 s each on 16 vCPUs (AMD EPYC, Intel Xeon)."]}